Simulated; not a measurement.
{"formula": "PdPtSi", "space_group": "P-62m", "property": "band gap", "method": {"name": "HSE06, without phonons or spin–orbit coupling", "program": "dft", "known_error": "In our tests HSE06 closed several narrow gaps, of up to 0.3 eV, and an optical one of 0.75 eV. A zero can also be false where the real crystal has a lower symmetry."}, "caution": "The crystal's structure or ground state is in some doubt; see the notes after the results.", "values": {"band_gap_eV": 0.0, "band_gap_with_spin_orbit_eV": null}, "structure": {"cell": {"a": 6.395, "c": 3.661}, "sites": [["Pd", "3f", 0.3936, 0, 0], ["Pt", "3g", 0.7332, 0, 0.5], ["Si", "1a", 0, 0, 0], ["Si", "2d", "1/3", "2/3", 0.5]], "relaxed_in": "r²SCAN", "starting_structure": "a guess, made by putting other elements into another crystal's structure, and relaxing or resizing it with learned potentials"}, "ground_state": {"method": "r²SCAN", "program": "dft", "energy_above_hull_meV_per_atom": 13, "band_gap_eV": 0.0, "band_gap_with_spin_orbit_eV": 0.0, "magnetic_order": "none"}, "notes_on_the_results": {"notes": ["HSE06 with spin–orbit coupling wasn't run, since so plain a metal would have no gap with it either.", "The remaining notes are on the crystal's structure and ground state.", "The crystal lies 13 meV per atom above another structure of this formula, one built by analogy with a form of ScPtSi, in space group Pnma."]}, "run_times": {"this_property": ["HSE06 single point with band energies (9 atoms, 200 k-points, bands at 2 k-points): 51 s on 16 vCPUs (AMD EPYC)."]}}